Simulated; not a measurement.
{"formula": "SrFe(AsO4)2", "space_group": "C2/m", "property": "relaxed structure and formation energy", "method": {"name": "r²SCAN+U (U = 2.5 eV on Fe)", "program": "dft", "known_error": "On oxides and halides with a U in our tests, it missed measured formation enthalpies by 0.03 eV per atom and volumes by 1% on average. Its competing phases and elements may have used any of our builds. Put on one zero, their energies agreed within 0.13 meV per atom in nine of ten, but about one magnetic run in fifty ended in another state."}, "notes": ["The hull is built from a list of measured and predicted phases of these elements, in the same method. Most of those were relaxed by a learned potential and then loosely by DFT, which in a few left the potential's cell as it was.", "The energies of the metals with a U, and of O₂, F₂ and Cl₂, each have a shift that is fitted to measured formation enthalpies.", "A label such as O1 counts that element's sites, in the structure's order.", "The formation energy is relative to fcc Sr (ferromagnetic in r²SCAN, unlike the real metal; the moments lower that metal by about 8 meV per Sr atom), Fe's fitted energy, black As (not its usual form) and O₂'s fitted energy.", "Our list of phases has no other structure of this formula, so none was compared.", "Its gap is called direct or indirect in the zone of the magnetic cell, which is twice as large as the crystal's primitive cell and folds its bands.", "In our tests on oxides, the gap in r²SCAN with a U missed measured ones by 0.5 eV on average, and was about as often too wide as too narrow.", "r²SCAN+U can choose the wrong magnetic order, or give one to a crystal that really has none."], "caution": "Some of these results are doubtful; see the notes after them.", "values": {"formation_energy_eV_per_atom": -1.788, "energy_above_hull_meV_per_atom": 92, "band_gap_eV": 0.57, "gap_is_direct": false, "least_direct_gap_eV": 0.63, "density_g_per_cm3": 4.38, "volume_Å3_per_atom": 13.32, "magnetic_order": "antiferromagnetic", "kind_of_order_is_decided_in_this_method": true, "net_moment_μB_per_formula_unit": 0.0, "dimensions_of_bonding": 3, "is_polar": false, "nearest_neighbours_Å": {"As–O": 1.65, "Fe–O": 1.82, "Sr–O": 2.54}, "neighbours": {"Sr": "10 O (2 at 2.54, 4 at 2.62 and 4 at 3.16 Å)", "Fe": "6 O (2 at 1.82 and 4 at 2.00 Å) [FeO₆ octahedron, angles 84 to 96°]", "As": "4 O (1 at 1.65, 2 at 1.70 and 1 at 1.72 Å) [AsO₄ tetrahedron, angles 106 to 120°]", "O1": "1 As at 1.72 Å and 1 Fe at 1.82 Å (As–O–Fe 132°)", "O2": "1 As at 1.65 Å and 3 Sr (1 at 2.54 and 2 at 3.16 Å)", "O3": "1 As at 1.70 Å, 1 Fe at 2.00 Å (As–O–Fe 131°) and 1 Sr at 2.62 Å"}, "shortest_distances_of_other_pairs_Å": {"Sr–Fe": 3.74}, "lowest_mixture_of_other_formulas": [{"formula": "SrAs2O6", "space_group": "P6_3/mcm", "share_of_atoms": 0.75, "formation_energy_eV_per_atom": -2.033, "structure_is_from": "the Materials Project"}, {"formula": "Fe2O3", "space_group": "R-3c", "share_of_atoms": 0.208, "formation_energy_eV_per_atom": -1.703, "structure_is_from": "the Materials Project"}, {"formula": "O2", "share_of_atoms": 0.042}], "energy_above_that_mixture_meV_per_atom": 92}, "structure": {"cell": {"a": 7.859, "b": 5.463, "c": 7.475, "beta": 95.24}, "sites": [["Sr", "2a", 0, 0, 0], ["Fe", "2c", 0, 0, 0.5], ["As", "4i", 0.3756, 0, 0.7147], ["O", "4i", 0.2323, 0, 0.5273], ["O", "4i", 0.3059, 0, 0.917], ["O", "8j", 0.0031, 0.2452, 0.3021]], "relaxed_in": "r²SCAN+U (U = 2.5 eV on Fe)", "before_relaxation": {"source": "a guess, made by putting other elements into a structure that a learned potential had relaxed, and scaling its cell", "space_group": "C2/m", "cell": {"a": 8.15, "b": 5.355, "c": 7.725, "beta": 93.96}, "sites": [["Sr", "2a", 0, 0, 0], ["Fe", "2c", 0, 0, 0.5], ["As", "4i", 0.3707, 0, 0.7004], ["O", "4i", 0.2323, 0, 0.5292], ["O", "4i", 0.308, 0, 0.8989], ["O", "8j", 0.0099, 0.2452, 0.3134]]}}, "notes_on_the_results": {"notes": ["DFT reaches this structure both by itself and after a learned potential has taken the relaxation's first steps. No distortion of lower symmetry was looked for, except any that an order of spins or orbitals brings, so the crystal may be unstable against one.", "Through its 10 O, Sr shares edges with 6 Sr, 2 Fe and 4 As, and corners with 2 As. Through its 6 O, Fe shares edges with 2 Sr, and corners with 6 As. Through its 4 O, As shares edges with 2 Sr, and corners with 1 Sr and 3 Fe.", "Occupations of the d shells' natural orbitals, out of 1 for each spin, with U = 2.5 eV on Fe: Fe, majority 0.99 × 4, 0.72 and minority 0.35, 0.28, 0.19, 0.13, 0.09.", "The electrons with a U may settle in several states, and this is the lowest that a search found in this cell."]}, "run_times": {"relaxation_and_ground_state": ["The learned potential PET-OMat, first guess at the structure, which DFT may not use (12 atoms): 12 s on 4 vCPUs (Intel Xeon).", "r²SCAN+U single point, 9 runs: from 11 s (12 atoms, 128 k-points, light settings) to 20 s (12 atoms, 128 k-points, spin-polarised, light settings) on 4 vCPUs (AMD EPYC), summing to 2.5 min.", "r²SCAN+U single point, 9 runs (spin-polarised): from 11 s (24 atoms, 64 k-points, light settings) to 39 s (24 atoms, 128 k-points) on 16 vCPUs (AMD EPYC), summing to 2.7 min.", "r²SCAN+U search for the lowest filling of the orbitals, 4 runs (spin-polarised, light settings): from 10 s (12 atoms, 18 k-points) to 14 s (24 atoms, 12 k-points) on 4 vCPUs (AMD EPYC), summing to 45 s.", "r²SCAN+U relaxation, 3 runs (12 atoms, spin-polarised): from 13 s (96 k-points, 7 steps) to 47 s (240 k-points, 10 steps) on 16 vCPUs (AMD EPYC), summing to 1.8 min.", "r²SCAN+U single point with band energies, 2 runs (24 atoms, 128 k-points, spin-polarised): 39 s (bands at 67 k-points) and 88 s (bands at 233 k-points) on 16 vCPUs (AMD EPYC).", "Together these used 2.0 vCPU-hours."]}}